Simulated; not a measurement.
{"material": "Fe(110) on ZrO₂(001) (tetragonal zirconia structure)", "family": "metal films on oxides and halides", "design": {"metal": "Fe(110)", "substrate": "t-ZrO2(001)"}, "interface": "Fe(110) on ZrO₂(001) (tetragonal zirconia structure)", "metal_structure": "bcc", "model": "A clean film on a clean face, at 0 K. It is strained to a common cell with at least six of its atoms to a layer, and never to a smaller one or a multiple of that, even where the two lattices match, so it usually meets the face at many different sites. The work of adhesion is the work to part them, or twice the metal's surface energy if that is less. The contact angle follows from it by the Young–Dupré equation.", "method": "r²SCAN+rVV10 with PAW at 450 eV, in the DFT code. The learned potential PET-MAD searched for the face's reconstruction and the film's placing, and DFT relaxed the lowest that it found, with the ceramic's lower half held and the film's outer layers rigid. There is no dipole correction. Each material's crystal and surface energy, and an insulator's band edges, were calculated once beforehand, and aren't among this design's timed runs.", "check_against_measurements": {"summary": "The work of adhesion was compared with published wetting, mostly read at second hand (Harding 1970, Ogino 1973, Li 1992, Gladkikh 2015, and others). Nearly all is of liquid drops, whose works were divided by 0.78, the median ratio of the liquids' measured tensions to the calculated surface energies. On 46 pairs, changes were 0.73 J/m² off, against 0.84 for predicting none, but changes of substrate alone were no better than predicting none, and Fe, Co and Ni on silica came out about 1 J/m² too low. So the least change is supported only for a change of metal. A single contact angle, fitted to all pairs, does better, at 0.60. Pairs that reacted in the laboratory were left out, though some are allowed here, such as Ti on MgO. The angle was not scored, and the height and the barrier are unchecked. Three pairs that were found later, on Y₂O₃ and BaTiO₃, were missed by 0.4 to 0.6 J/m², and leave those figures nearly as they are. Only 16 of the listed crystals were compared, so the rest are unchecked, as are films of Sb, Bi and compounds.", "properties": {"work of adhesion": {"bar": "missed, with an error in a change of 0.73 J/m² where at most 0.45 was allowed, and 73% of signs right where 80% were needed", "least_change_taken_as_resolved": "0.8 J/m²"}}, "failed": {"a work of adhesion's change between two substrates": "an error in a change of 0.68 J/m², against a bar of 0.45 and 0.60 for predicting no change"}}, "warnings": ["PET-MAD has no spin and distorts iron films, so this placing is little better than random. A defect left in the film can lower the work by about 0.25 J/m².", "The pair was screened for reactions by a potential with no spin, which can miss this metal's."], "work_of_adhesion_J_per_m2": 1.82, "work_to_part_J_per_m2": 1.82, "work_to_part_before_sides_relax_J_per_m2": 2.22, "work_to_part_by_PET_MAD_J_per_m2": 2.03, "given_back_as_sides_relax_J_per_m2": {"film": 0.06, "ceramic": 0.34}, "contact_angle_degrees": 111, "metal_surface_energy_J_per_m2": 2.84, "ceramic_surface_energy_mean_of_both_faces_J_per_m2": 1.67, "first_layer_above_highest_ceramic_atom_angstrom": 1.51, "first_layer_to_nearest_ceramic_atom": {"Fe–O": {"least_angstrom": 1.94, "mean_angstrom": 2.16, "film_atoms": 9, "film_atoms_near_the_least": 8, "near_means_within_angstrom": 0.35}, "Fe–Zr": {"least_angstrom": 2.76, "mean_angstrom": 3.06, "film_atoms": 9, "film_atoms_near_the_least": 5, "near_means_within_angstrom": 0.35}}, "in_the_top_angstrom_of_a_cell_of_the_bare_face": "1 O and 1 Zr", "area_angstrom2": 51.7, "film_principal_strains": [0.0278, -0.031], "angle_as_laid_between_film_shortest_in_plane_bond_and_face_shortest_repeat_degrees": 0.0, "k_mesh": [4, 4, 1], "electron_barrier_with_HSE06_edges_eV": 1.24, "ceramic_HSE06_gap_on_its_mesh_eV": 5.71, "barrier_range_over_the_middle_atoms_eV": 0.26, "barrier_definition": "The bulk's HSE06 conduction edge, lined up on the electrostatic potential at the slab's middle atoms, less the slab's r²SCAN+rVV10 Fermi level. The range is the span of those atoms' line-ups. That span is between single sites of a thin, relaxed slab, and isn't the mean's error. In 173 test designs the innermost atoms alone moved the mean by at most about 0.25 eV.", "bulk_HSE06_and_r2SCAN_edges_seconds_on_16_CPUs": 43, "structure_relaxed_by_PET_MAD": {"cell_angstrom": [[7.187, 0.0, 0.0], [0.0, 7.187, 0.0], [0.0, 0.0, 27.969]], "elements": ["O", "O", "O", "O", "Zr", "Zr", "Zr", "Zr", "O", "O", "O", "O", "O", "O", "O", "O", "Zr", "Zr", "Zr", "Zr", "O", "O", "O", "O", "O", "O", "O", "O", "Zr", "Zr", "Zr", "Zr", "O", "O", "O", "O", "O", "O", "O", "O", "Zr", "Zr", "Zr", "Zr", "O", "O", "O", "O", "Fe", "Fe", "Fe", "Fe", "Fe", "Fe", "Fe", "Fe", "Fe", "Fe", "Fe", "Fe", "Fe", "Fe", "Fe", "Fe", "Fe", "Fe", "Fe", "Fe", "Fe", "Fe", "Fe", "Fe", "Fe", "Fe", "Fe", "Fe", "Fe", "Fe", "Fe", "Fe", "Fe", "Fe", "Fe", "Fe"], "positions_angstrom": [[1.761, 7.185, 5.5], [1.761, 3.592, 5.5], [5.355, 7.185, 5.5], [5.355, 3.592, 5.5], [7.15, 7.185, 6.444], [7.15, 3.592, 6.444], [3.556, 7.185, 6.444], [3.556, 3.592, 6.444], [7.156, 1.795, 7.387], [7.156, 5.389, 7.387], [3.563, 1.795, 7.387], [3.563, 5.389, 7.387], [1.775, 7.186, 8.101], [1.775, 3.592, 8.101], [5.368, 7.186, 8.101], [5.368, 3.592, 8.101], [1.798, 1.796, 9.085], [1.798, 5.389, 9.085], [5.391, 1.796, 9.085], [5.391, 5.389, 9.085], [0.0, 1.797, 10.118], [0.0, 5.39, 10.118], [3.594, 1.797, 10.118], [3.594, 5.39, 10.118], [1.794, 0.002, 10.74], [1.801, 3.591, 10.728], [5.382, -0.003, 10.72], [5.373, 3.598, 10.763], [0.0, 7.185, 11.699], [0.018, 3.578, 11.696], [3.61, 7.179, 11.687], [3.594, 3.589, 11.751], [6.976, 1.792, 12.71], [7.132, 5.379, 12.71], [3.503, 1.756, 12.768], [3.419, 5.42, 12.796], [1.595, 7.218, 13.388], [1.697, 3.546, 13.343], [5.256, 7.14, 13.376], [5.148, 3.619, 13.439], [1.8, 1.782, 14.361], [1.598, 5.38, 14.243], [5.33, 1.773, 14.299], [5.132, 5.408, 14.425], [7.144, 2.265, 15.21], [7.008, 4.929, 15.189], [3.552, 1.99, 15.436], [3.279, 4.921, 15.477], [9.622, 8.767, 17.002], [7.128, 8.29, 16.677], [12.326, 7.06, 16.85], [9.336, 11.251, 17.042], [6.91, 10.798, 16.583], [11.976, 9.393, 16.992], [10.007, 6.398, 16.694], [7.299, 13.172, 16.738], [11.748, 11.893, 17.02], [10.815, 7.655, 18.58], [8.408, 7.174, 18.441], [5.737, 5.958, 18.657], [10.542, 10.155, 18.668], [8.057, 9.614, 18.445], [5.971, 8.334, 18.656], [10.321, 12.547, 18.719], [7.845, 11.906, 18.598], [5.768, 10.734, 18.628], [9.69, 8.968, 20.45], [7.295, 8.17, 20.45], [12.086, 7.371, 20.45], [9.69, 11.364, 20.45], [7.295, 10.566, 20.45], [12.086, 9.767, 20.45], [9.69, 6.573, 20.45], [7.295, 12.961, 20.45], [12.086, 12.163, 20.45], [10.888, 8.17, 22.468], [8.492, 7.371, 22.468], [6.097, 6.573, 22.468], [10.888, 10.566, 22.468], [8.492, 9.767, 22.468], [6.097, 8.968, 22.468], [10.888, 12.961, 22.468], [8.492, 12.163, 22.468], [6.097, 11.364, 22.468]]}, "structure_relaxed_by_DFT": {"cell_angstrom": [[7.187, 0.0, 0.0], [0.0, 7.187, 0.0], [0.0, 0.0, 27.969]], "elements": ["O", "O", "O", "O", "Zr", "Zr", "Zr", "Zr", "O", "O", "O", "O", "O", "O", "O", "O", "Zr", "Zr", "Zr", "Zr", "O", "O", "O", "O", "O", "O", "O", "O", "Zr", "Zr", "Zr", "Zr", "O", "O", "O", "O", "O", "O", "O", "O", "Zr", "Zr", "Zr", "Zr", "O", "O", "O", "O", "Fe", "Fe", "Fe", "Fe", "Fe", "Fe", "Fe", "Fe", "Fe", "Fe", "Fe", "Fe", "Fe", "Fe", "Fe", "Fe", "Fe", "Fe", "Fe", "Fe", "Fe", "Fe", "Fe", "Fe", "Fe", "Fe", "Fe", "Fe", "Fe", "Fe", "Fe", "Fe", "Fe", "Fe", "Fe", "Fe"], "positions_angstrom": [[1.761, 7.185, 5.5], [1.761, 3.592, 5.5], [5.355, 7.185, 5.5], [5.355, 3.592, 5.5], [7.15, 7.185, 6.444], [7.15, 3.592, 6.444], [3.556, 7.185, 6.444], [3.556, 3.592, 6.444], [7.156, 1.795, 7.387], [7.156, 5.389, 7.387], [3.563, 1.795, 7.387], [3.563, 5.389, 7.387], [1.775, 7.186, 8.101], [1.775, 3.592, 8.101], [5.368, 7.186, 8.101], [5.368, 3.592, 8.101], [1.798, 1.796, 9.085], [1.798, 5.389, 9.085], [5.391, 1.796, 9.085], [5.391, 5.389, 9.085], [0.0, 1.797, 10.118], [0.0, 5.39, 10.118], [3.594, 1.797, 10.118], [3.594, 5.39, 10.118], [1.802, -0.004, 10.714], [1.793, 3.59, 10.704], [5.384, -0.009, 10.733], [5.384, 3.594, 10.706], [0.012, 7.176, 11.709], [-0.002, 3.581, 11.716], [3.595, 7.156, 11.726], [3.591, 3.571, 11.728], [7.098, 1.774, 12.691], [7.161, 5.391, 12.7], [3.569, 1.758, 12.733], [3.533, 5.38, 12.754], [1.74, 7.182, 13.378], [1.776, 3.558, 13.315], [5.313, 7.144, 13.44], [5.301, 3.582, 13.327], [1.862, 1.791, 14.319], [1.686, 5.357, 14.289], [5.408, 1.792, 14.3], [5.266, 5.337, 14.355], [7.219, 2.024, 15.195], [7.104, 4.879, 15.152], [3.639, 2.061, 15.379], [3.422, 5.146, 15.444], [9.662, 8.865, 17.033], [7.282, 8.129, 16.86], [12.066, 7.331, 17.014], [9.612, 11.284, 16.99], [7.188, 10.535, 16.794], [11.979, 9.725, 17.024], [9.592, 6.491, 16.96], [7.138, 12.925, 16.889], [11.939, 12.139, 17.043], [10.812, 8.108, 18.992], [8.401, 7.315, 18.948], [6.037, 6.52, 18.981], [10.799, 10.511, 18.986], [8.392, 9.714, 18.934], [6.033, 8.919, 18.948], [10.798, 12.907, 18.998], [8.393, 12.107, 18.947], [6.029, 11.304, 18.947], [9.61, 8.916, 20.978], [7.215, 8.117, 20.978], [12.006, 7.319, 20.978], [9.61, 11.311, 20.978], [7.215, 10.513, 20.978], [12.006, 9.714, 20.978], [9.61, 6.52, 20.978], [7.215, 12.908, 20.978], [12.006, 12.11, 20.978], [10.808, 8.117, 22.997], [8.413, 7.319, 22.997], [6.017, 6.52, 22.997], [10.808, 10.513, 22.997], [8.413, 9.714, 22.997], [6.017, 8.916, 22.997], [10.808, 12.908, 22.997], [8.413, 12.11, 22.997], [6.017, 11.311, 22.997]]}, "run_times": ["search of a film's placings with PET-MAD (84 atoms): 117 s on 16 vCPUs (AMD EPYC).", "r²SCAN+rVV10 relaxation of a slab, 6 runs (36 to 84 atoms): 79 to 2,214 s each on 16 vCPUs (AMD EPYC, Intel Xeon).", "r²SCAN+rVV10 levels of a slab (84 atoms): 155 s on 16 vCPUs (AMD EPYC)."]}